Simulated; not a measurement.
{"formula": "AlN", "crystal": "AlN", "space_group": "P6_3mc", "property": "how much a point defect lowers the lattice thermal conductivity", "of": {"defect": "Ta on Al's site", "site": "2b (0.3333, 0.6667, 0.0017)", "charge": 2, "unpaired_electrons": 0, "guest's_distance_from_that_site_in_r²SCAN_Å": 0.07, "masses_amu": {"Ta": 180.9, "Al": 27.0}, "1e20_per_cm3_as_percent_of_the_atoms": 0.1}, "series": ["Defects on Al's site in AlN, at a charge of +2, as scatterers of heat", "Ta on Al's site in AlN, at each charge, as a scatterer of heat", "Ta on Al's site in different crystals, at a charge of +2, as a scatterer of heat"], "method": {"programs": "VASP 6.6.1 for the forces, phono3py 4.13 for three-phonon scattering and the Boltzmann equation, FourPhonon 1.3 for four-phonon scattering, and our own scripts for the sum over the three lowest branches, isotope scattering (by Tamura's formula), relaxations, force constants and T-matrix", "steps": ["The defect's spin and starting structure were taken from a separate search of ours in VASP, among several structures. By that search's energies in r²SCAN, set against HSE06's band edges, this is its stable charge for Fermi levels from 0 to 3.44 eV above the valence-band top, in a gap of 5.6 eV.", "It was relaxed in r²SCAN in supercells of 72 and 192 sites, and from r²SCAN's structure in HSE06 and in PBEsol in 72, each at that method's own lattice constants, in a uniform background charge. Since one k-point can distort a defect in the small supercell, r²SCAN relaxed it there with 3 symmetric ones, and the force that one alone then leaves was taken out of the other two methods' relaxations. Its distances and stretching constants are given for the large supercell in r²SCAN, and for the small one in the other two.", "In each of those, force constants were calculated for the guest and its first neighbours, and for any far-moved or spin-bearing atoms and their neighbours, by moves of ±0.02 Å, with symmetry used for equivalent atoms. In r²SCAN's small supercell that was done for the nearest 18 atoms, out to about the second neighbours, and every method takes the outer ones' part from there. HSE06 and PBEsol take the change from the small supercell to the large one from r²SCAN. Further out, to about 9 Å, the change in the force constants comes from the defect's strain and the pure crystal's third-order constants.", "Each phonon's rate of scattering is the T-matrix's, which holds to all orders for one defect in an endless crystal (after Mingo and others, 2010). It's averaged over the defect's orientations, multiplied by the concentration, and added to the phonon's other rates. A rate that is given for a frequency is a weighted mean over the phonons within about 12% of it, each scaled to it as the fourth power (or within about 20% and as the square, for the pure crystal's). So near a sharp resonance it can be far from the rate at that very frequency. Mass and bonds interfere, so their separate parts don't add up to the whole. A resonance here is a frequency at which one scattering channel's phase shift rises through an odd multiple of π/2, where that channel scatters as strongly as it can. It may be sharp or very broad, and is counted only if the shift goes on by at least 0.1π before it falls back. The shifts are found with the crystal's spectrum smoothed over about 0.2% of its highest frequency, so a resonance that needs a sharper feature of that spectrum, such as a flat band's edge, isn't counted. In 200 tests on coarser grids of frequencies and wavevectors, 96% gave the same result within 3%. In the others the lowest resonance moved by up to 60%, or was found on only one grid.", "The pure crystal was relaxed in each method, at 0 K and with no thermal expansion. HSE06's was relaxed in r²SCAN with the hybrid's change in the forces and stress added, as found in a supercell of 72 atoms.", "Its harmonic force constants come from moving each atom by ±0.02 Å, in r²SCAN in a supercell of 192 atoms. HSE06's and PBEsol's are those, plus the method's own difference from r²SCAN in 72 atoms. Each supercell has one k-point, away from Γ, and a cutoff of 420 eV. The dipoles' long-range part has VASP's Born charges in PBEsol, and the electronic permittivity in r²SCAN from our DFT code. It's multiplied by 1.01 in HSE06 and 0.92 in PBEsol, as fitted to their distant force constants.", "Its third- and fourth-order constants were fitted to the forces in small, randomly shaken supercells, in r²SCAN and in PBEsol. HSE06 has no fit of its own. It takes r²SCAN's, with the third order multiplied by 0.99, the ratio of the two methods' cubic forces in one shaken supercell.", "The conductivity is the lattice's alone, with three-phonon, four-phonon and natural isotope scattering, and is a mean over directions unless one is named. Relaxation times were summed over a mesh of 10,625 wavevectors, except in the three lowest branches, which our own script summed over 6,000 distinct ones that crowd towards Γ. There the three- and four-phonon rates are interpolated, with the three-phonon ones near Γ calculated on meshes two and four times as fine. For longer waves than were calculated, both are taken to fall as the square of the frequency. What the full solution of the Boltzmann equation adds to the relaxation times' result was taken from a mesh of 2,025 wavevectors, and the tunnelling between branches was added."], "known_error": "This method missed our pass mark against measurements at 300 K. For 11 impurities that give few free carriers, r²SCAN's added thermal resistivity is typically off by a factor of 1.6, either way, where the mark was 1.5. The worst three are off by 2.5 to 3, and the conductivity itself typically by 22%. Of 21 pairs of their samples that differ clearly, 15 are in the right order. A twelfth impurity gave no result. It's much worse for dopants that give free carriers. For five in Si, 3C-SiC and GaN, the measured added resistivity is typically four times r²SCAN's, and can be far more, probably because the carriers' own scattering is left out. So these values aren't those of a crystal with that many free carriers. The change in the force constants is cut off beyond the nearest atoms, in every method alike. Against r²SCAN's own forces for a frozen sound wave, on ten dopants, that put the bonds' part of the scattering off by about 10% in the middle of the acoustic band, and by a typical factor of 1.5 (2.7 at worst) at the lowest frequencies tested, either way. Against published calculations of 12 defects, r²SCAN's added resistivity is within 40% for nine. For three shallow dopants it's about two to four times smaller than theirs, which we haven't explained."}, "results": {"r²SCAN": {"mean_conductivity_at_300_K_without_free_carriers_W_per_m_K": {"pure": 339, "1e17 per cm³": 336, "1e18 per cm³": 313, "1e19 per cm³": 232, "1e20 per cm³": 100, "1e21 per cm³": 24.8}, "defects_per_cm3_that_lower_it_by": {"a tenth": 1.5e+18, "half": 3e+19}, "with_1e20_defects_per_cm3": {"fall_at_300_K_percent": 70, "added_thermal_resistivity_at_300_K_m_K_per_kW": 7.0, "conductivity_at_300_K_with_part_of_the_scattering_W_per_m_K": {"the change of mass alone": 119, "the change of the bonds alone": 232}, "other_conductivities_W_per_m_K": {"across c, at 300 K": {"pure": 347, "with_defects": 99.5}, "along c, at 300 K": {"pure": 324, "with_defects": 102}, "at 200 K": {"pure": 724, "with_defects": 123}, "at 400 K": {"pure": 219, "with_defects": 84.7}, "at 600 K": {"pure": 129, "with_defects": 64.3}, "with boundaries that limit free paths to 20 nm, at 300 K": {"pure": 36.8, "with_defects": 27.2}, "with boundaries that limit free paths to 100 nm, at 300 K": {"pure": 103, "with_defects": 51.8}, "with boundaries that limit free paths to 1000 nm, at 300 K": {"pure": 227, "with_defects": 72.6}}, "below_which_half_of_the_heat_is_carried_by_relaxation_times_at_300_K": {"frequency_THz": {"pure": 5.4}, "free_path_nm": {"pure": 280}}, "mean_scattering_rates_of_phonons_at_300_K_per_ns": {"2 THz": {"by_the_defects": 8.1, "by_their_mass_alone": 6.8, "by_their_bonds_alone": 0.35, "in_the_pure_crystal": 3.2}, "3 THz": {"by_the_defects": 200, "by_their_mass_alone": 110, "by_their_bonds_alone": 1.9, "in_the_pure_crystal": 7.0}, "4 THz": {"by_the_defects": 460, "by_their_mass_alone": 560, "by_their_bonds_alone": 6.2, "in_the_pure_crystal": 13}, "6 THz": {"by_the_defects": 120, "by_their_mass_alone": 90, "by_their_bonds_alone": 39, "in_the_pure_crystal": 32}, "8 THz": {"by_the_defects": 92, "by_their_mass_alone": 56, "by_their_bonds_alone": 54, "in_the_pure_crystal": 63}, "12 THz": {"by_the_defects": 110, "by_their_mass_alone": 76, "by_their_bonds_alone": 54, "in_the_pure_crystal": 150}}}, "lowest_resonance": {"frequency_THz": 3.4}, "the_guest's_neighbours": [{"to": "3 N", "distance_Å": 1.94, "stretching_constant_eV_per_Å2": 20.6}, {"to": "1 N", "distance_Å": 1.95, "stretching_constant_eV_per_Å2": 18.3}], "Al's_neighbours_in_the_pure_crystal": [{"to": "3 N", "distance_Å": 1.89, "stretching_constant_eV_per_Å2": 9.0}, {"to": "1 N", "distance_Å": 1.9, "stretching_constant_eV_per_Å2": 8.2}], "principal_stiffnesses_against_moving_that_atom_alone_eV_per_Å2": {"Ta": [35.5, 44.4, 44.4], "Al in the pure crystal": [20.8, 23.0, 23.0]}}, "HSE06": {"mean_conductivity_at_300_K_without_free_carriers_W_per_m_K": {"pure": 334, "1e17 per cm³": 331, "1e18 per cm³": 309, "1e19 per cm³": 229, "1e20 per cm³": 98.8, "1e21 per cm³": 24.4}, "defects_per_cm3_that_lower_it_by": {"a tenth": 1.5e+18, "half": 3e+19}, "with_1e20_defects_per_cm3": {"fall_at_300_K_percent": 70, "added_thermal_resistivity_at_300_K_m_K_per_kW": 7.1, "conductivity_at_300_K_with_part_of_the_scattering_W_per_m_K": {"the change of mass alone": 118, "the change of the bonds alone": 228}, "other_conductivities_W_per_m_K": {"across c, at 300 K": {"pure": 342, "with_defects": 98.0}, "along c, at 300 K": {"pure": 320, "with_defects": 100}, "at 200 K": {"pure": 712, "with_defects": 121}, "at 400 K": {"pure": 216, "with_defects": 83.5}, "at 600 K": {"pure": 127, "with_defects": 63.5}, "with boundaries that limit free paths to 20 nm, at 300 K": {"pure": 36.8, "with_defects": 27.0}, "with boundaries that limit free paths to 100 nm, at 300 K": {"pure": 102, "with_defects": 51.1}, "with boundaries that limit free paths to 1000 nm, at 300 K": {"pure": 224, "with_defects": 71.5}}, "below_which_half_of_the_heat_is_carried_by_relaxation_times_at_300_K": {"frequency_THz": {"pure": 5.3}, "free_path_nm": {"pure": 280}}, "mean_scattering_rates_of_phonons_at_300_K_per_ns": {"2 THz": {"by_the_defects": 8.5, "by_their_mass_alone": 7.0, "by_their_bonds_alone": 0.38, "in_the_pure_crystal": 3.3}, "3 THz": {"by_the_defects": 210, "by_their_mass_alone": 120, "by_their_bonds_alone": 2.1, "in_the_pure_crystal": 7.1}, "4 THz": {"by_the_defects": 440, "by_their_mass_alone": 540, "by_their_bonds_alone": 6.8, "in_the_pure_crystal": 14}, "6 THz": {"by_the_defects": 120, "by_their_mass_alone": 88, "by_their_bonds_alone": 43, "in_the_pure_crystal": 32}, "8 THz": {"by_the_defects": 95, "by_their_mass_alone": 58, "by_their_bonds_alone": 55, "in_the_pure_crystal": 65}, "12 THz": {"by_the_defects": 120, "by_their_mass_alone": 76, "by_their_bonds_alone": 59, "in_the_pure_crystal": 150}}}, "lowest_resonance": {"frequency_THz": 3.3}, "the_guest's_neighbours": [{"to": "3 N", "distance_Å": 1.93, "stretching_constant_eV_per_Å2": 21.2}, {"to": "1 N", "distance_Å": 1.95, "stretching_constant_eV_per_Å2": 18.7}], "Al's_neighbours_in_the_pure_crystal": [{"to": "3 N", "distance_Å": 1.89, "stretching_constant_eV_per_Å2": 8.8}, {"to": "1 N", "distance_Å": 1.9, "stretching_constant_eV_per_Å2": 7.9}], "principal_stiffnesses_against_moving_that_atom_alone_eV_per_Å2": {"Ta": [36.3, 45.4, 45.4], "Al in the pure crystal": [20.6, 22.8, 22.8]}}, "PBEsol": {"mean_conductivity_at_300_K_without_free_carriers_W_per_m_K": {"pure": 308, "1e17 per cm³": 305, "1e18 per cm³": 286, "1e19 per cm³": 213, "1e20 per cm³": 92.3, "1e21 per cm³": 22.8}, "defects_per_cm3_that_lower_it_by": {"a tenth": 1.5e+18, "half": 3.1e+19}, "with_1e20_defects_per_cm3": {"fall_at_300_K_percent": 70, "added_thermal_resistivity_at_300_K_m_K_per_kW": 7.6, "conductivity_at_300_K_with_part_of_the_scattering_W_per_m_K": {"the change of mass alone": 110, "the change of the bonds alone": 209}, "other_conductivities_W_per_m_K": {"across c, at 300 K": {"pure": 314, "with_defects": 91.0}, "along c, at 300 K": {"pure": 297, "with_defects": 94.9}, "at 200 K": {"pure": 644, "with_defects": 112}, "at 400 K": {"pure": 201, "with_defects": 78.1}, "at 600 K": {"pure": 118, "with_defects": 59.3}, "with boundaries that limit free paths to 20 nm, at 300 K": {"pure": 35.5, "with_defects": 26.2}, "with boundaries that limit free paths to 100 nm, at 300 K": {"pure": 97.6, "with_defects": 49.3}, "with boundaries that limit free paths to 1000 nm, at 300 K": {"pure": 211, "with_defects": 68.6}}, "below_which_half_of_the_heat_is_carried_by_relaxation_times_at_300_K": {"frequency_THz": {"pure": 5.2}, "free_path_nm": {"pure": 260}}, "mean_scattering_rates_of_phonons_at_300_K_per_ns": {"2 THz": {"by_the_defects": 11, "by_their_mass_alone": 8.6, "by_their_bonds_alone": 0.49, "in_the_pure_crystal": 3.7}, "3 THz": {"by_the_defects": 290, "by_their_mass_alone": 170, "by_their_bonds_alone": 2.7, "in_the_pure_crystal": 7.8}, "4 THz": {"by_the_defects": 400, "by_their_mass_alone": 430, "by_their_bonds_alone": 8.8, "in_the_pure_crystal": 15}, "6 THz": {"by_the_defects": 98, "by_their_mass_alone": 73, "by_their_bonds_alone": 51, "in_the_pure_crystal": 36}, "8 THz": {"by_the_defects": 100, "by_their_mass_alone": 65, "by_their_bonds_alone": 47, "in_the_pure_crystal": 70}, "12 THz": {"by_the_defects": 120, "by_their_mass_alone": 72, "by_their_bonds_alone": 60, "in_the_pure_crystal": 180}}}, "lowest_resonance": {"frequency_THz": 3.1}, "the_guest's_neighbours": [{"to": "3 N", "distance_Å": 1.94, "stretching_constant_eV_per_Å2": 20.5}, {"to": "1 N", "distance_Å": 1.95, "stretching_constant_eV_per_Å2": 18.2}], "Al's_neighbours_in_the_pure_crystal": [{"to": "3 N", "distance_Å": 1.89, "stretching_constant_eV_per_Å2": 8.8}, {"to": "1 N", "distance_Å": 1.9, "stretching_constant_eV_per_Å2": 7.9}], "principal_stiffnesses_against_moving_that_atom_alone_eV_per_Å2": {"Ta": [34.3, 42.9, 42.9], "Al in the pure crystal": [19.6, 21.8, 21.8]}}}, "agreement": "At 300 K, 1e20 of these defects per cm³ lower the mean conductivity by 70% in r²SCAN, 70% in HSE06 and 70% in PBEsol. So the methods agree closely on the added resistivity, whose largest value is 1.08 times the smallest. Beside that of the Al that it replaces, the guest's mean stiffness is 86% higher in r²SCAN, 92% higher in HSE06 and 90% higher in PBEsol. In every method the change of mass alone scatters more than that of the bonds. The lowest resonance is at 3.4 THz in r²SCAN, 3.3 THz in HSE06 and 3.1 THz in PBEsol.", "structure": {"host": {"cell_in_Å": {"r²SCAN": {"a": 3.105, "c": 4.976}, "HSE06": {"a": 3.104, "c": 4.975}, "PBEsol": {"a": 3.113, "c": 4.982}}, "sites_in_r²SCAN": [["Al", "2b", 0.3333, 0.6667, 0.0017], ["N", "2b", 0.3333, 0.6667, 0.3833]], "starting_structure": "a measured one from the Crystallography Open Database"}, "the_guest's_place_in_r²SCAN_as_fractions_of_the_cell": [0.333, 0.666, 0.988], "nearby_atoms_in_r²SCAN_in_Å_from_the_guest_with_x_along_a_and_y_in_the_plane_of_a_and_b": [["Ta", 0.0, 0.0, 0.0], ["N", 1.61, -0.93, -0.55], ["N", 0.0, 1.86, -0.55], ["N", -1.61, -0.93, -0.55], ["N", 0.0, 0.0, 1.95], ["N", 0.0, 0.0, -2.95], ["Al", 1.59, -0.92, -2.51], ["Al", 0.0, 1.84, -2.51], ["Al", -1.59, -0.92, -2.51], ["Al", -1.61, 2.75, 0.08], ["Al", 1.58, -2.76, 0.08], ["Al", 3.18, 0.02, 0.08], ["Al", 1.61, 2.75, 0.08], ["Al", -3.18, 0.02, 0.08], ["Al", -1.57, -2.76, 0.08], ["Al", 1.61, -0.93, 2.6], ["Al", 0.0, 1.85, 2.6], ["Al", -1.6, -0.93, 2.6]]}, "notes": {"on all the methods": ["These values are for this defect alone, spread at random, with no clusters or precipitates. The higher concentrations may be far more than the crystal can dissolve.", "A charged defect comes with free carriers or with other defects that balance its charge, and their own scattering is left out, as is any heat that carriers conduct. For a shallow dopant, the free carriers can scatter more than the dopant does.", "The charge's pull on the ions is included only within the supercell. In 16 tests in r²SCAN, carrying it on to 11 Å by Coulomb's law typically raised the added resistivity by about 10% (from −4 to +21%), so it's probably a little low here, unless other charges screen that pull. The rates at the lowest frequencies typically rose by half, and at most nearly threefold, while some others fell. In 56 more tests it moved the lowest resonance by over 10% in about a tenth, and at most by a factor of two.", "Spin–orbit coupling is left out.", "In r²SCAN, the added resistivity at 1e20 per cm³ changes by 2.1% without the finest mesh of wavevectors, by relaxation times, and by 2.7% if the second neighbours' own force constants come from the strain alone.", "The pure crystal's own force constants and scattering rates were calculated once beforehand, in 203 core-hours, which the runs below leave out.", "VASP prints its BRMIX warning once in a charged cell's first, rough run, since that starts from neutral atoms' density. That one is harmless."]}, "run_times": ["r²SCAN relaxation in VASP, 2 runs (72 to 192 atoms): 249 to 437 s each on 32 vCPUs (Intel Xeon).", "r²SCAN relaxation in VASP (72 atoms): 52 s on 16 vCPUs (Intel Xeon).", "r²SCAN force constants in VASP (72 atoms): 1,323 s on 16 vCPUs (AMD EPYC).", "the change in the force constants, and the supercell's stability, 4 runs: 2 s each on 4 vCPUs (AMD EPYC).", "r²SCAN force constants in VASP, 2 runs (192 atoms): 1,133 to 1,266 s each on 32 vCPUs (AMD EPYC, Intel Xeon).", "the T-matrix, and the Boltzmann equation in phono3py, 3 runs: 184 to 307 s each on 16 vCPUs (AMD EPYC, Intel Xeon).", "the scattering's phase shifts, for any resonances, 3 runs: 47 to 67 s each on 16 vCPUs (AMD EPYC).", "HSE06 relaxation in VASP (72 atoms): 520 s on 16 vCPUs (AMD EPYC).", "HSE06 force constants in VASP (72 atoms): 1,580 s on 16 vCPUs (AMD EPYC).", "PBEsol relaxation in VASP (72 atoms): 64 s on 16 vCPUs (Intel Xeon).", "PBEsol force constants in VASP (72 atoms): 344 s on 16 vCPUs (AMD EPYC)."]}